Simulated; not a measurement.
{"step": "CH3CH2CH2* → CH3CHCH2* + H*", "face": "θ-CuAl₂(001)", "about": "Part of a network of reactions for the thermal atomic layer deposition of CuAl2 on itself. The slab was cut from the crystal at rev-vdW-DF2's lattice (a = 6.044, c = 4.870 Å), and is 7.1 Å thick, with its lowest 55% of atoms held and Al outermost. In rev-vdW-DF2 it had the lowest surface energy of 29 endings of 9 low-index faces that aren't polar, each in its smallest cell, at chemical potentials midway between those of the film's equilibria with its two neighbouring solids. In rev-vdW-DF2's tests of this slab with Cl, CO and an adatom, a finer k-mesh than the energies' moved an energy of adsorption by up to 0.07 eV (5.8%), a wider cell (where the site was the same) by 0.02 eV (1.8%), and more held layers by 0.10 eV (8.0%), where the percentages are of those energies' mean size. The film is taken to be this form of the crystal, though it may grow in another, or be amorphous.", "method": "Plane-wave PAW DFT in our DFT code. rev-vdW-DF2 made the structures and vibrations, from starts that learned potentials proposed, and r²SCAN+rVV10, optB88-vdW and RPBE are single points on those structures. optB88-vdW is close kin to rev-vdW-DF2, so their agreement shows little, and RPBE has no dispersion, so it binds large fragments too weakly. A star marks what is adsorbed. Each fragment is alone in its cell on a clean face, where a film that grows is crowded and rough. Energies are electronic, with no zero-point energy unless they say so. The slab is Al64Cu24, with its lowest 48 atoms held, in a cell of 1.46 nm² by 25 Å, with a dipole correction. Its k-mesh is 3×3 for structures and 3×3 for energies, which are extrapolated from a Gaussian smearing of 0.2 eV. Each energy had a search for lower electronic states. rev-vdW-DF2's also tested for a magnet, and the other methods have spin only where it found one. Wavenumbers are with the slab held still, so by the reduced mass the stretch of a bond to one of its atoms is too low, by up to about half where that atom is much the lighter. Reactants and products are each at their lowest found, and apart, from runs that aren't among those timed here. Atoms count as bonded within 1.22 times the sum of their covalent radii plus 0.1 Å, and hollows of different stacking aren't told apart.", "search": "The learned potential PET-MAD began 18 scans and 40 guesses with the bonds half made, and refined the lowest, which it also tried at 24 other places. Another learned potential climbed from 32 copies of the lowest tops. DFT tried 4 of the lowest paths, and a lower one may exist. Moves between sites and conformers are taken to be faster than the step. One calculator jumped between all these structures, which is the likely cause of any warning on its trajectory's energy.", "known_errors": ["Against 15 barriers of small molecules on Ru, Rh, Ir and NiAl, derived from measurements (three are those of functionals that match molecular beams, one of them RPBE), the mean absolute error was 0.41 eV (46% of the mean size) in rev-vdW-DF2, 0.50 (55%) in r²SCAN+rVV10, 0.35 (39%) in optB88-vdW and 0.16 (18%) in RPBE. On average rev-vdW-DF2 put the 7 from the gas 0.56 eV (77%) too low, the 5 splittings on the surface 0.29 eV (31%) too low and the 3 recombinations 0.28 eV (22%) too high. In rev-vdW-DF2, 29 differences between them of over 0.2 eV (0.87 on average) were 58% off, and 86% had the right sign. So rev-vdW-DF2 missed our pass mark (0.2 eV and 25%, with differences under 50% off and 85% right in sign). RPBE met it. Trends between faces are barely tested. No measured case had a halogen, a precursor or a large ligand, or was on Mo or a silicide.", "A random 162 steps were searched again on PET-MAD alone, about three times as hard and from another seed. In rev-vdW-DF2 its top was over 0.1 eV lower (about 14% of a typical barrier) in 24, and that much higher in 11. Only 10 of the lower ones were converged saddles that lead to the products, and those were at most 0.5 eV lower.", "As a test of the program alone, VASP made r²SCAN+rVV10 single points on the same structures for 1099 steps of smaller fragments without spin. Its barriers differed from our DFT code's by a mean 0.004 eV (0.6% of their mean size), and by at most 0.03."], "outcome": "The top is a saddle that was converged on DFT's forces, with a negative curvature along its mode. DFT relaxations from its two sides gave the structures before and after it. Those could stop at 0.05 eV/Å, so either may be a shelf and no true minimum.", "top_above_the_reactants_eV": {"rev-vdW-DF2": 1.07, "r²SCAN+rVV10": 1.15, "optB88-vdW": 1.07, "RPBE": 1.2, "range": "0.13 eV, 12% of their mean size (0.08 eV without RPBE)"}, "reaction_energy_eV": {"rev-vdW-DF2": 0.22, "r²SCAN+rVV10": 0.11, "optB88-vdW": 0.17, "RPBE": 0.42, "range": "0.31 eV, 135% of their mean size (0.11 eV without RPBE)", "signs": "agree"}, "rates": {"about": "By transition-state theory, at kT/h over the highest in free energy of the top and the two sides, with no tunnelling, diffusion or count of equivalent paths. Where two fragments meet, a constant is per site, and is to be multiplied by both coverages. The adsorbate's atoms vibrate harmonically on a rigid slab, with imaginary modes and those under 50 cm⁻¹ raised to that, which understates the entropy of what is loosely bound.", "°C": [200, 300, 400], "forward": {"rev-vdW-DF2_zero_point_change_to_the_top_eV": -0.17, "rev-vdW-DF2_prefactor_over_the_top_at_300_°C_per_s": "3.4e+12", "log10_rate_constant_per_s": {"rev-vdW-DF2": [2.8, 4.6, 5.8], "r²SCAN+rVV10": [2.0, 3.9, 5.3], "optB88-vdW": [2.9, 4.6, 5.9], "RPBE": [1.4, 3.4, 4.8], "range": [1.5, 1.2, 1.1], "range_without_RPBE": [0.9, 0.7, 0.6]}}, "backward": {"rev-vdW-DF2_zero_point_change_to_the_top_eV": -0.01, "rev-vdW-DF2_prefactor_over_the_top_at_300_°C_per_s": "2.6e+13", "log10_rate_constant_per_s": {"rev-vdW-DF2": [4.4, 6.0, 7.2], "r²SCAN+rVV10": [2.4, 4.4, 5.8], "optB88-vdW": [3.9, 5.6, 6.8], "RPBE": [5.1, 6.6, 7.7], "range": [2.7, 2.2, 1.9], "range_without_RPBE": [2.0, 1.6, 1.4]}}}, "in_rev-vdW-DF2": {"apart": {"CH3CH2CH2*": "C to 1 Al", "CH3CHCH2*": "C to 1 Al (×2)", "H*": "H to 1 Al"}, "along_the_path": {"before": {"eV_against_the_top_on_the_structures_mesh": -1.01, "parting_C4–H5_Å": 1.12, "bonded": "C to 1 Al"}, "top": {"eV_against_the_top_on_the_structures_mesh": 0.0, "parting_C4–H5_Å": 1.96, "bonded": "C to 1 Al; H to 1 Al"}, "after": {"eV_against_the_top_on_the_structures_mesh": -0.13, "parting_C4–H5_Å": 2.93, "bonded": "H to 1 Al"}}, "at_the_top": {"bonds_to_the_slab_Å": {"C1–Al(s)": [2.26], "H5–Al(s)": [1.66]}, "own_bonds_Å": {"C1–C4": 1.39, "C4–C7": 1.49}, "bader_charge_e": -0.86, "bader_charges_e": {"C1": -0.4, "C4": -0.0, "C7": 0.03}, "work_function_eV": {"clean": 4.06, "with_it": 3.72}, "largest_move_of_a_slab_atom_Å": 0.39, "wavenumbers_cm-1": "218i 44 88 116 146 175 331 392 418 546 677 806 875 918 937 987 1145 1222 1335 1370 1414 1425 1463 1562 2896 2942 2979 3028 3063 3082", "structure_Å": "C1 0.00 0.00 2.49; H2 0.98 0.49 2.55; H3 -0.86 0.67 2.45; C4 -0.15 -1.23 3.12; H5 -0.40 -2.64 1.78; H6 -1.15 -1.57 3.39; C7 1.02 -1.97 3.67; H8 1.37 -1.48 4.59; H9 1.87 -1.95 2.96; H10 0.79 -3.02 3.90; Al(s) 0.14 -0.32 0.26; Al(s) -0.77 -3.26 0.29"}}, "run_times": ["a search for a fragment's poses with the learned potential PET-MAD (98 atoms): 548 s on 16 vCPUs (AMD EPYC).", "a search for a step's saddles with the learned potential PET-MAD (98 atoms): 865 s on 16 vCPUs (AMD EPYC).", "rev-vdW-DF2 search for a saddle and its ends in our DFT code, with the learned potential PET-MAD choosing the steps, 2 runs (98 atoms): 796 to 1,414 s each on 16 vCPUs (AMD EPYC).", "rev-vdW-DF2 relaxation of a slab in our DFT code (88 atoms): 45 s on 16 vCPUs (AMD EPYC).", "rev-vdW-DF2 single point on a slab in our DFT code, with a search for lower electronic states, 3 runs (88 to 98 atoms): 29 to 285 s each on 16 vCPUs (AMD EPYC).", "r²SCAN+rVV10 single point on a slab in our DFT code, with a search for lower electronic states, 2 runs (88 to 98 atoms): 112 to 231 s each on 16 vCPUs (AMD EPYC).", "optB88-vdW single point on a slab in our DFT code, with a search for lower electronic states, 2 runs (88 to 98 atoms): 32 to 81 s each on 16 vCPUs (AMD EPYC).", "RPBE single point on a slab in our DFT code, with a search for lower electronic states, 2 runs (88 to 98 atoms): 34 to 53 s each on 16 vCPUs (AMD EPYC).", "searches for saddles and their ends with a learned potential, and not DFT (98 atoms): 19 s on one shared H100.", "rev-vdW-DF2 force constants of an adsorbate by finite differences in our DFT code, 2 runs (98 atoms): 678 to 1,024 s each on 16 vCPUs (AMD EPYC)."]}